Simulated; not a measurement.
{"formula": "Mg2SiO4", "space_group": "Pnma", "property": "relaxed structure and ground state", "method": {"name": "r²SCAN+D3", "program": "dft", "in_general": "The crystal is relaxed with density functional theory in a plane-wave PAW code, using r²SCAN+D3, with spin. That is r²SCAN, a meta-GGA functional, with the D3(BJ) correction for dispersion forces. DFT starts from a learned potential's guess (PET-MAD or PET-OMat) where that lies near the starting structure, and from the starting structure too where the guess goes far. A few collinear magnetic orders are tried wherever a moment survives, and the relaxation keeps the starting symmetry unless such an order lowers it. All this is at 0 K, for perfectly ordered crystals, without zero-point energy, spin–orbit coupling or a Hubbard U. D3 adds an attraction between pairs of atoms, whose strength goes by their elements and their numbers of neighbours. It is used with Becke–Johnson damping and without its three-body term. D4 has one, but its pair terms differ too, since they depend on charges and have other fitted numbers. In the binding between layers, chains or molecules, that difference outweighed the triples in about half of 38 crystals that we compared. For some elements the pairs' strength can change abruptly with the number of neighbours, which put steps of up to 75 meV per atom in the energies of their measured crystals as we scaled the cells. Such steps turned up with Cr, Mn, Fe, Co, Ni, Ge, Mo, Tc, Ru, Pd, In, Sn, W, Re, Tl and Pb, though seldom with some of them."}, "values": {"volume_Å3_per_atom": 10.19, "density_g_per_cm3": 3.27, "formation_energy_eV_per_atom": -3.125, "band_gap_eV": 5.75, "least_direct_gap_eV": 5.75, "magnetic_order": "none"}, "structure": {"cell": {"a": 10.126, "b": 5.948, "c": 4.738}, "sites": [["Mg", "4a", 0, 0, 0], ["Mg", "4c", 0.2234, 0.25, 0.4909], ["Si", "4c", 0.406, 0.25, 0.9259], ["O", "4c", 0.054, 0.25, 0.7222], ["O", "4c", 0.4084, 0.25, 0.2664], ["O", "8d", 0.1634, 0.532, 0.2758]], "relaxed_in": "r²SCAN+D3", "starting_structure": "a measured one from the Crystallography Open Database", "before_relaxation": {"space_group": "Pnma", "cell": {"a": 10.201, "b": 5.983, "c": 4.755}, "sites": [["Mg", "4a", 0, 0, 0], ["Mg", "4c", 0.2227, 0.25, 0.4915], ["Si", "4c", 0.406, 0.25, 0.9264], ["O", "4c", 0.0531, 0.25, 0.7211], ["O", "4c", 0.4084, 0.25, 0.2653], ["O", "8d", 0.1627, 0.5332, 0.2778]]}}, "measured": ["Measured at an unlisted temperature: a = 10.201 Å, b = 5.983 Å and c = 4.755 Å (Yamazaki and Toraya, Journal of Applied Crystallography, 1999; COD 9014297). The relaxed volume is 1.7% smaller. In the measured cell, the relaxed fractional coordinates put every atom within 0.02 Å of its measured place."], "notes_on_the_results": {"notes": ["Relaxed Mg₂SiO₄: space group Pnma, 28 atoms in the primitive cell, 10.19 Å³ per atom, 3.27 g/cm³", "Neighbours: Mg1 has 6 O (2 at 2.06, 2 at 2.07 and 2 at 2.12 Å) [MgO₆ octahedron, angles 75 to 105°]. Mg2 has 6 O at 2.04 to 2.19 Å [MgO₆ octahedron, angles 72 to 109°]. Si has 4 O (1 at 1.61, 2 at 1.64 and 1 at 1.65 Å) [SiO₄ tetrahedron, angles 102 to 116°]. O1 has 1 Si at 1.65 Å and 3 Mg (1 at 2.04 and 2 at 2.06 Å). O2 has 1 Si at 1.61 Å and 3 Mg (2 at 2.07 and 1 at 2.15 Å). O3 has 1 Si at 1.64 Å and 3 Mg (1 at 2.05, 1 at 2.12 and 1 at 2.19 Å). The shortest Mg–Si distance is 2.68 Å, Mg–Mg 2.97 Å and Si–Si 3.60 Å.", "Formation energy: −3.125 eV per atom, from hcp Mg (space group P6_3/mmc), Si (space group Fd-3m) and O₂ molecules.", "Magnetism: no moments survive from a start with parallel spins.", "Band gap (r²SCAN+D3): 5.75 eV, direct, at Γ."]}, "run_times": {"this_calculation": ["r²SCAN+D3 single point (28 atoms, 36 k-points, spin-polarised): 52 s on 4 vCPUs (Intel Xeon).", "r²SCAN+D3 single point (28 atoms, 144 k-points): 6 s on 16 vCPUs (AMD EPYC).", "r²SCAN+D3 relaxation (28 atoms, 36 k-points, 7 steps): 13 s on 16 vCPUs (AMD EPYC).", "r²SCAN+D3 single point with band energies (28 atoms, 36 k-points, bands at 72 k-points): 8 s on 16 vCPUs (AMD EPYC).", "r²SCAN+D3 single point with band energies (28 atoms, 36 k-points, bands at 4 k-points): 21 s on 4 vCPUs (Intel Xeon).", "s-dftd3, D3 dispersion energies at several volumes (28 atoms): 1 s on 4 vCPUs (AMD EPYC).", "Together these used 12 vCPU-minutes."]}}